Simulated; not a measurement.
{"formula": "FeC3O3Se", "space_group": "P-1", "property": "Bader charges", "method": {"name": "r²SCAN+rVV10, with Bader's analysis of the density", "program": "our DFT code", "known_error": "In our tests on over 100 crystals, our DFT code's and VASP's mean charges of an element differed by 0.01 e in the median, and by about 0.3 e at most, in perchlorates, where our DFT code's match a calculation with all the electrons."}, "notes": ["A Bader charge is not an oxidation state: in a salt it's usually smaller, and in an alloy it also counts how the atoms share the space.", "Our own script averages the atoms' charges, and gives any maximum of the density on a bond between two like atoms of a non-metal or metalloid to those atoms.", "The remaining notes are on the crystal's structure and ground state.", "In a crystal of molecules, the gap in r²SCAN+rVV10 was typically 35 to 45% narrower than by G₀W₀ in our tests."], "structure": {"cell": {"a": 6.408, "b": 7.492, "c": 11.626, "alpha": 85.58, "beta": 74.52, "gamma": 77.53}, "sites": [["Fe", "2i", 0.135, 0.0032, 0.2306], ["Fe", "2i", 0.2942, 0.668, 0.2719], ["C", "2i", 0.0456, 0.5927, 0.3325], ["C", "2i", 0.092, 0.21, 0.1488], ["C", "2i", 0.1379, 0.0201, 0.7046], ["C", "2i", 0.163, 0.0979, 0.3575], ["C", "2i", 0.3453, 0.7009, 0.4096], ["C", "2i", 0.467, 0.4518, 0.2388], ["O", "2i", 0.0607, 0.3482, 0.0995], ["O", "2i", 0.116, 0.4591, 0.6313], ["O", "2i", 0.1775, 0.1634, 0.4403], ["O", "2i", 0.3157, 0.0388, 0.6625], ["O", "2i", 0.3782, 0.7223, 0.4991], ["O", "2i", 0.4249, 0.691, 0.7825], ["Se", "2i", 0.2347, 0.774, 0.0828], ["Se", "2i", 0.5059, 0.8634, 0.147]], "relaxed_in": "r²SCAN+rVV10", "starting_structure": "a measured one from the Crystallography Open Database"}, "values": {"mean_charges_e": {"Fe": 0.73, "C": 0.99, "O": -1.19, "Se": -0.14}, "mean_basin_volumes_Å3": {"Fe": 10.0, "C": 10.3, "O": 19.1, "Se": 31.2}}, "ground_state": {"method": "r²SCAN+rVV10", "program": "our DFT code", "energy_above_hull_meV_per_atom": 285, "magnetic_order": "none"}, "notes_on_the_results": {"notes": ["The remaining notes are on the crystal's structure and ground state.", "Its volume ends 7% smaller than in the measured structure from which it began. The calculation leaves out thermal and zero-point expansion."]}, "run_times": {"this_property": ["Our DFT code, r²SCAN+rVV10 single point with Bader charges (32 atoms, 90 k-points): 78 s on 16 vCPUs (Intel Xeon)."]}}